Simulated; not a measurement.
{"formula": "Ag2ZrSe3", "space_group": "P1", "property": "band gap under pressure", "method": {"name": "r²SCAN, from cells of slightly less and more volume with the shape and atoms relaxed, at 0 K", "program": "dft", "known_error": "In our tests of r²SCAN on nine mostly stiff crystals without moments, the gap's dE/d ln V was on average 1.0 eV from the measured one and its dE/dP 7 meV per GPa, though a soft crystal's error per GPa can be many times that."}, "notes": ["The remaining notes are on the crystal's structure and ground state.", "r²SCAN puts Cu's and Ag's filled d levels too high, so such a compound's gap is typically 0.6 to 1.1 eV too narrow, and can close."], "caution": "Some of these results are doubtful; see the notes after them.", "structure": {"cell": {"a": 6.823, "b": 6.892, "c": 6.92, "alpha": 60.69, "beta": 84.56, "gamma": 77.13}, "sites": [["Ag", "1a", 0, 0, 0], ["Ag", "1a", 0.0149, 0.2776, 0.4744], ["Ag", "1a", 0.0647, 0.67, 0.5251], ["Ag", "1a", 0.1977, 0.5404, 0.9942], ["Zr", "1a", 0.5509, 0.7915, 0.3561], ["Zr", "1a", 0.5899, 0.1037, 0.7029], ["Se", "1a", 0.3153, 0.8906, 0.6396], ["Se", "1a", 0.3217, 0.137, 0.0111], ["Se", "1a", 0.3599, 0.4833, 0.3625], ["Se", "1a", 0.7516, 0.4156, 0.7131], ["Se", "1a", 0.7848, 0.0509, 0.3704], ["Se", "1a", 0.7858, 0.7203, 0.0311]], "relaxed_in": "r²SCAN", "starting_structure": "a calculated one from the Alexandria database"}, "values": {"gap_slope_with_pressure_meV_per_GPa": -35.5, "gap_slope_with_log_volume_eV": 1.6, "least_direct_gap_slope_with_log_volume_eV": null, "hydrostatic_bulk_modulus_GPa": 45.1}, "ground_state": {"method": "r²SCAN", "program": "dft", "energy_above_hull_meV_per_atom": 48, "band_gap_eV": 0.99, "magnetic_order": "none"}, "notes_on_the_results": {"notes": ["With 2% less and more volume (steps of 0.02 in ln V), and the shape and atoms relaxed, the pressure changes by +0.96 and −0.84 GPa, which is a bulk modulus of 45.1 GPa. Each 1% of volume changes a by 0.32%, b by 0.23% and c by 0.32%, and the angles too.", "The r²SCAN gap changes by −30 meV when squeezed and by +34 meV when stretched, so dE/d ln V is 1.60 eV and dE/dP is −35.5 meV per GPa.", "The least direct gap changes by −39 meV when squeezed and by +49 meV when stretched. Those make no single slope. The squeezed side alone gives a dE/d ln V of 1.95 eV and the stretched side 2.45, and neither counts as a result."]}, "run_times": {"this_property": ["r²SCAN relaxation in a fixed cell, 11 runs (12 atoms, 180 k-points): from 39 s (4 steps) to 3.0 min (7 steps) on 16 vCPUs, summing to 19 min.", "r²SCAN single point with band energies, 3 runs (12 atoms): from 13 s (48 k-points, bands at 73 k-points) to 28 s (48 k-points, bands at 101 k-points) on 16 vCPUs (Intel Xeon), summing to 69 s.", "Together these used 5.3 vCPU-hours."]}}